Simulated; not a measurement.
{"subject": "A step of wet etching: the Si–N bond of Si(OH)₃–NHSiH₃, attacked in water by F⁻ with NH₄⁺, with 3 further water molecules", "context": "The cluster is a free molecule that stands for one site of silicon nitride, with no lattice to hold it. The etchant is met in ammonium fluoride. Clusters and etchants are crossed systematically, so this needn't be a workable etch, and one step's rate isn't a film's etch rate.", "cluster_smiles": "O[Si:1](O)(O)[NH:2][SiH3]", "etchant_smiles": "[F-:3].[NH4+]", "numbered_atoms": "1 is the centre, 2 leaves it, and 3 or an atom like it attacks. Protons on N, O, S and halogens are free to move, so the names are of the starting forms.", "total_charge": 0, "method": {"search": "A learned potential (OrbMol-v2), with a correction for the solvent that we fitted to DFT, searched at random for the complexes, intermediates and saddles, with protons passing directly or by way of the other molecules. It kept only paths on which the named etchant breaks the named bond, though a water may bind the centre too, and which leave the cluster's other bonds whole. So an attack by another of the molecules, on another bond or on a capping group may be faster. Most of that search ran on a quicker network that we taught to copy the potential, which then refined the lowest. All structures are closed shells, so no path by way of radicals, or of the solid's own electrons and holes, was searched.", "structures_and_vibrations": "B3LYP-D4 in PySCF, in a C-PCM continuum of water with SMD's radii (but at least 2 Å for metals), then converged the lowest candidates, followed each saddle downhill to both its ends by relaxations in short steps, and gave the vibrations, by differences of its forces. Its basis is def2-SVP on H to F, and def2-TZVP on heavier atoms without the main groups' f functions, with diffuse functions on N, chalcogens and halogens. Every structure, vibration and energy here is from DFT or beyond. ", "energies": "Final energies are single points by PySCF, in the def2-TZVPD basis with density fitting, in SMD's continuum of water at 25 °C, with SMD18's radii for Br and I and at least 2 Å for each metal. Elements past Kr have def2's scalar-relativistic core potentials, and there is no other relativity, no spin–orbit coupling and no counterpoise correction. The second continuum is C-PCM, with 1.2 times the van der Waals radii (1.32 Å for H, and at least 2.4 Å for metals) and no surface tensions. The values in a vacuum are on the same structures. There most ions with two or more negative charges don't bind their last electrons, which only the basis holds in. CCSD(T) is a composite estimate of its basis limit in a vacuum, with ωB97M-V's solvation energy added: Hartree–Fock in quadruple zeta, MP2's correlation extrapolated from triple and quadruple zeta (both by PySCF), and Psi4's DLPNO-CCSD(T) less its local MP2 in triple zeta, with its normal cut-offs, but for a tight one on pairs and looser ones on triples. The bases are jun-cc-pV(n+d)Z for H, B to F and Al to Cl, cc-pwCVnZ for the d block, and aug-cc-pwCVnZ less its highest diffuse shell for the heavier p block, with core potentials from Cu on. The d block's outer cores and the heavier p block's d shells are correlated, and other cores are frozen. On 14 small reactions of ours, the local approximation was 0.014 eV (0.6% of their mean size) from canonical CCSD(T) on average, and at most 0.04 eV (3%), and bound every complex a little too weakly.", "charges_and_bond_orders": "Charges, Wiberg's bond orders (both in intrinsic atomic orbitals) and frontier levels are ωB97M-V's in SMD. Atoms are numbered by their lines in that point's own structure, and angles are in degrees.", "free_energies": "A free energy adds to each method's energy the zero-point and thermal terms of a rigid rotor and harmonic oscillator, with Grimme's free-rotor entropy for soft modes, at 1 mol/L. Each state is the lowest arrangement that was found for it, with no symmetry number or entropy of conformers, so values are for one bond. Changes of conformer and of hydrogen bonds, the moves of protons away from an intermediate's centre or within the reactants' and products' complexes, and a metal's uptake of water are all taken to be fast.", "barriers_and_rates": "The barrier is the largest rise in free energy along the path, from the separate reactants, their complex, or any intermediate that is reached before that rise's top. B3LYP-D4, with estimated thermal terms, judges which minima off the path are so reached. But where such a minimum seemed deep enough to raise the barrier, and its way in lay within about 30 kJ/mol of that top, ωB97M-V at 25 °C settles it for all methods. Every method's barrier is along the path that is lowest by ωB97M-V, which needn't be its own lowest. Rates are Eyring's, with no tunnelling or recrossing. The continuum is that of pure water at 25 °C at every temperature, which is a rough stand-in for a hot or concentrated bath, and its own entropy is counted in the energy. Bringing molecules together costs a gas's entropy here, so a barrier from the separate reactants probably grows too fast with temperature, by roughly 15 kJ/mol in 100 K, and these rates give no reliable activation energy."}, "known_errors": "These calculations missed their check against measurements, in every method. On 31 measured rates of molecules in water, ωB97M-V's barriers are 13 kJ/mol (17%) off on average, which is over a hundredfold in rate. It orders 49 of 53 clearly different pairs of molecules' rates rightly, but its differences are about as far off as the measured ones are large. Against 19 etch rates of Si, Ge and their compounds, each taken as one site's barrier, it's 27 kJ/mol (30%) off, and orders only 16 of 21 clear pairs rightly, so it doesn't predict selectivities. Its 22 activation energies are 30 kJ/mol (51%) too low on average. No molecule tested an oxidation, fluoride's attack on Si, or any bond of Si or Ge but Si–O, and nothing tested HfO₂, ZrO₂, a low-k film or any III–V compound but AlN. For Si–N bonds, ωB97M-V's barriers are 38 kJ/mol (40%) too low on average against six etch rates of silicon nitride, and they wrongly make it faster than silica in dilute HF. In our own tests, three new searches in place of the one, with an earlier and less thorough way of following them up, moved 102 barriers by 4 kJ/mol (6%) on average, 13 of them by over 10, and by at most 26. Converging and vibrating the structures again in a triple-zeta basis on every atom moved 21 smaller cases' barriers by 1.2 kJ/mol (1.4%) on average, and by at most 4. The forces leave out the grid's response. Adding it, on a finer grid, moved 34 structures' free energies by 0.3 kJ/mol on average (0.4% of a typical barrier), and by at most 3.", "separate_reactants": {"about": "The zero of every level is the cluster alone at 1 mol/L, and the etchant together with its waters at 1 mol/L, each in the continuum. That leaves out the coming together of F⁻ and NH₄⁺ from a dilute bath, whose free energy is −6 kJ/mol by ωB97M-V at 1 mol/L, from three waters round each. The etchant's waters are arranged as in a further search, for forms with fewer hydrogen bonds, whose softer vibrations lower the free energy. ", "cluster": {"centre": "Si2", "centre's_charge": 1.91, "centre's_neighbours": [{"atoms": "Si2–N5", "group": "NH(Si), which leaves", "length_ang": 1.702, "bond_order": 0.78, "charge": -1.22, "hydrogen_bonds_accepted": 0}, {"atoms": "Si2–O1", "group": "OH", "length_ang": 1.643, "bond_order": 0.74, "charge": -0.91, "hydrogen_bonds_accepted": 0, "angle_from_the_leaving_atom": 114}, {"atoms": "Si2–O3", "group": "OH", "length_ang": 1.643, "bond_order": 0.74, "charge": -0.91, "hydrogen_bonds_accepted": 0, "angle_from_the_leaving_atom": 103}, {"atoms": "Si2–O4", "group": "OH", "length_ang": 1.643, "bond_order": 0.74, "charge": -0.91, "hydrogen_bonds_accepted": 0, "angle_from_the_leaving_atom": 115}], "highest_filled_eV": -9.897, "lowest_empty_eV": 0.642}, "etchant_with_its_waters": {"molecules": "F⁻ + NH₄⁺ + 3 H₂O", "highest_filled_eV": -11.274, "imaginary_modes_counted_as_real_per_cm": ["50i", "33i", "23i", "15i"]}}, "mechanism": "associative: the centre takes a new group, and the bond breaks afterwards", "lowest_path_found": [{"point": "the reactants' complex", "molecules": "Si₂H₇NO₃ + F⁻ + NH₄⁺ + 3 H₂O", "free_energy_at_25_C_kJ_per_mol": {"ωB97M-V": 18.9, "PBE0-D3(BJ)": 13.1, "r²SCAN-D4": 10.3, "LC-ωPBE-D3(BJ)": 23.9, "ωB97M-V in C-PCM": 10.1}, "energy_without_thermal_terms_by_ωB97M-V_kJ_per_mol": -61.7, "centre": "Si2", "centre's_charge": 1.88, "centre's_neighbours": [{"atoms": "Si2–N5", "group": "NH(Si), which leaves", "length_ang": 1.703, "bond_order": 0.79, "charge": -1.2, "hydrogen_bonds_accepted": 0}, {"atoms": "Si2–O1", "group": "OH", "length_ang": 1.654, "bond_order": 0.71, "charge": -0.91, "hydrogen_bonds_accepted": 1, "angle_from_the_leaving_atom": 111}, {"atoms": "Si2–O3", "group": "OH", "length_ang": 1.641, "bond_order": 0.75, "charge": -0.94, "hydrogen_bonds_accepted": 0, "angle_from_the_leaving_atom": 106}, {"atoms": "Si2–O4", "group": "OH", "length_ang": 1.64, "bond_order": 0.76, "charge": -0.94, "hydrogen_bonds_accepted": 0, "angle_from_the_leaving_atom": 109}]}, {"point": "saddle 1", "what": "Between the two ends of its descents, Si2–F7 forms.", "unstable_mode_per_cm": "126i", "that_mode_mostly_changes": ["Si2–F7"], "free_energy_at_25_C_kJ_per_mol": {"ωB97M-V": 46.8, "PBE0-D3(BJ)": 52.4, "r²SCAN-D4": 45.0, "LC-ωPBE-D3(BJ)": 56.6, "ωB97M-V in C-PCM": 45.0}, "energy_without_thermal_terms_by_ωB97M-V_kJ_per_mol": -40.3, "centre": "Si2", "centre's_charge": 1.85, "centre's_neighbours": [{"atoms": "Si2–N5", "group": "NH(Si), which leaves", "length_ang": 1.738, "bond_order": 0.72, "charge": -1.18, "hydrogen_bonds_accepted": 1}, {"atoms": "Si2–O1", "group": "OH", "length_ang": 1.665, "bond_order": 0.72, "charge": -0.92, "hydrogen_bonds_accepted": 0, "angle_from_the_leaving_atom": 119}, {"atoms": "Si2–O3", "group": "OH", "length_ang": 1.65, "bond_order": 0.75, "charge": -0.93, "hydrogen_bonds_accepted": 0, "angle_from_the_leaving_atom": 120}, {"atoms": "Si2–O4", "group": "OH", "length_ang": 1.688, "bond_order": 0.66, "charge": -0.95, "hydrogen_bonds_accepted": 0, "angle_from_the_leaving_atom": 96}, {"atoms": "Si2–F7", "group": "F", "length_ang": 2.182, "bond_order": 0.21, "charge": -0.64, "hydrogen_bonds_accepted": 2, "angle_from_the_leaving_atom": 79}]}, {"point": "intermediate 1", "what": "an adduct", "molecules": "Si₂H₇NO₃F⁻ + NH₄⁺ + 3 H₂O", "free_energy_at_25_C_kJ_per_mol": {"ωB97M-V": 36.5, "PBE0-D3(BJ)": 37.0, "r²SCAN-D4": 32.6, "LC-ωPBE-D3(BJ)": 45.8, "ωB97M-V in C-PCM": 23.2}, "energy_without_thermal_terms_by_ωB97M-V_kJ_per_mol": -53.8, "centre": "Si2", "centre's_charge": 1.86, "centre's_neighbours": [{"atoms": "Si2–N5", "group": "NH(Si), which leaves", "length_ang": 1.738, "bond_order": 0.74, "charge": -1.19, "hydrogen_bonds_accepted": 0}, {"atoms": "Si2–O1", "group": "OH", "length_ang": 1.753, "bond_order": 0.56, "charge": -0.9, "hydrogen_bonds_accepted": 1, "angle_from_the_leaving_atom": 95}, {"atoms": "Si2–O3", "group": "OH", "length_ang": 1.694, "bond_order": 0.66, "charge": -0.88, "hydrogen_bonds_accepted": 1, "angle_from_the_leaving_atom": 122}, {"atoms": "Si2–O4", "group": "OH", "length_ang": 1.703, "bond_order": 0.65, "charge": -0.89, "hydrogen_bonds_accepted": 1, "angle_from_the_leaving_atom": 120}, {"atoms": "Si2–F7", "group": "F", "length_ang": 1.778, "bond_order": 0.43, "charge": -0.66, "hydrogen_bonds_accepted": 0, "angle_from_the_leaving_atom": 88}]}, {"point": "saddle 2", "what": "Between the two ends of its descents, H19 moves from N8 to N5.", "unstable_mode_per_cm": "1059i", "that_mode_mostly_changes": ["N5–H19", "N8–H19"], "free_energy_at_25_C_kJ_per_mol": {"ωB97M-V": 50.4, "PBE0-D3(BJ)": 46.0, "r²SCAN-D4": 39.7, "LC-ωPBE-D3(BJ)": 52.5, "ωB97M-V in C-PCM": 45.1}, "energy_without_thermal_terms_by_ωB97M-V_kJ_per_mol": -27.6, "centre": "Si2", "centre's_charge": 1.88, "centre's_neighbours": [{"atoms": "Si2–N5", "group": "NH(Si), which leaves", "length_ang": 1.865, "bond_order": 0.52, "charge": -1.07, "hydrogen_bonds_accepted": 1}, {"atoms": "Si2–O1", "group": "OH", "length_ang": 1.69, "bond_order": 0.67, "charge": -0.88, "hydrogen_bonds_accepted": 1, "angle_from_the_leaving_atom": 91}, {"atoms": "Si2–O3", "group": "OH", "length_ang": 1.679, "bond_order": 0.69, "charge": -0.91, "hydrogen_bonds_accepted": 0, "angle_from_the_leaving_atom": 88}, {"atoms": "Si2–O4", "group": "OH", "length_ang": 1.686, "bond_order": 0.67, "charge": -0.89, "hydrogen_bonds_accepted": 1, "angle_from_the_leaving_atom": 90}, {"atoms": "Si2–F7", "group": "F", "length_ang": 1.743, "bond_order": 0.49, "charge": -0.66, "hydrogen_bonds_accepted": 0, "angle_from_the_leaving_atom": 178}], "other_changing_bonds": [{"atoms": "N5–H19", "length_ang": 1.339, "bond_order": 0.39}, {"atoms": "N8–H19", "length_ang": 1.269, "bond_order": 0.47}]}, {"point": "intermediate 2", "what": "an adduct", "molecules": "Si₂H₈NO₃F + NH₃ + 3 H₂O", "free_energy_at_25_C_kJ_per_mol": {"ωB97M-V": 27.4, "PBE0-D3(BJ)": 29.4, "r²SCAN-D4": 25.2, "LC-ωPBE-D3(BJ)": 34.2, "ωB97M-V in C-PCM": 20.3}, "energy_without_thermal_terms_by_ωB97M-V_kJ_per_mol": -57.1, "centre": "Si2", "centre's_charge": 1.9, "centre's_neighbours": [{"atoms": "Si2–N5", "group": "NH₂(Si), which leaves", "length_ang": 1.989, "bond_order": 0.4, "charge": -0.94, "hydrogen_bonds_accepted": 0}, {"atoms": "Si2–O1", "group": "OH", "length_ang": 1.651, "bond_order": 0.73, "charge": -0.91, "hydrogen_bonds_accepted": 1, "angle_from_the_leaving_atom": 88}, {"atoms": "Si2–O3", "group": "OH", "length_ang": 1.672, "bond_order": 0.7, "charge": -0.91, "hydrogen_bonds_accepted": 0, "angle_from_the_leaving_atom": 85}, {"atoms": "Si2–O4", "group": "OH", "length_ang": 1.68, "bond_order": 0.68, "charge": -0.89, "hydrogen_bonds_accepted": 1, "angle_from_the_leaving_atom": 86}, {"atoms": "Si2–F7", "group": "F", "length_ang": 1.707, "bond_order": 0.52, "charge": -0.64, "hydrogen_bonds_accepted": 0, "angle_from_the_leaving_atom": 177}]}, {"point": "saddle 3", "what": "Between the two ends of its descents, Si2–N5 breaks and H24 moves from O1 to N8.", "unstable_mode_per_cm": "86i", "that_mode_mostly_changes": ["Si2–N5"], "free_energy_at_25_C_kJ_per_mol": {"ωB97M-V": 26.1, "PBE0-D3(BJ)": 28.7, "r²SCAN-D4": 19.8, "LC-ωPBE-D3(BJ)": 38.3, "ωB97M-V in C-PCM": 12.8}, "energy_without_thermal_terms_by_ωB97M-V_kJ_per_mol": -38.6, "note": "By ωB97M-V, with the thermal terms, it lies under a neighbouring minimum, and so is no barrier from that side.", "centre": "Si2", "centre's_charge": 1.96, "centre's_neighbours": [{"atoms": "Si2–N5", "group": "NH₂(Si), which leaves", "length_ang": 2.777, "bond_order": 0.09, "charge": -1.0, "hydrogen_bonds_accepted": 0}, {"atoms": "Si2–O1", "group": "OH", "length_ang": 1.621, "bond_order": 0.77, "charge": -0.93, "hydrogen_bonds_accepted": 1, "angle_from_the_leaving_atom": 77}, {"atoms": "Si2–O3", "group": "OH", "length_ang": 1.646, "bond_order": 0.73, "charge": -0.91, "hydrogen_bonds_accepted": 0, "angle_from_the_leaving_atom": 75}, {"atoms": "Si2–O4", "group": "OH", "length_ang": 1.619, "bond_order": 0.8, "charge": -0.93, "hydrogen_bonds_accepted": 0, "angle_from_the_leaving_atom": 82}, {"atoms": "Si2–F7", "group": "F", "length_ang": 1.64, "bond_order": 0.58, "charge": -0.61, "hydrogen_bonds_accepted": 0, "angle_from_the_leaving_atom": 177}], "other_changing_bonds": [{"atoms": "O1–H24", "length_ang": 1.048, "bond_order": 0.61}, {"atoms": "N8–H24", "length_ang": 1.568, "bond_order": 0.23}], "other_imaginary_modes_counted_as_real_per_cm": ["2i"]}, {"point": "the products' complex", "molecules": "SiH₂O₃F⁻ + SiH₅N + NH₄⁺ + 3 H₂O", "free_energy_at_25_C_kJ_per_mol": {"ωB97M-V": 7.6, "PBE0-D3(BJ)": -0.1, "r²SCAN-D4": -2.8, "LC-ωPBE-D3(BJ)": 15.1, "ωB97M-V in C-PCM": 1.7}, "energy_without_thermal_terms_by_ωB97M-V_kJ_per_mol": -70.1, "centre": "Si2", "centre's_charge": 1.92, "centre's_neighbours": [{"atoms": "Si2–N5", "group": "NH₂(Si), which leaves", "length_ang": 3.749, "bond_order": 0, "charge": -1.01, "hydrogen_bonds_accepted": 1}, {"atoms": "Si2–O1", "group": "OH", "length_ang": 1.642, "bond_order": 0.74, "charge": -0.96, "hydrogen_bonds_accepted": 0}, {"atoms": "Si2–O3", "group": "O", "length_ang": 1.581, "bond_order": 0.97, "charge": -1.09, "hydrogen_bonds_accepted": 2}, {"atoms": "Si2–O4", "group": "OH", "length_ang": 1.648, "bond_order": 0.72, "charge": -0.95, "hydrogen_bonds_accepted": 0}, {"atoms": "Si2–F7", "group": "F", "length_ang": 1.632, "bond_order": 0.58, "charge": -0.61, "hydrogen_bonds_accepted": 0}]}], "barrier": {"at_25_C_kJ_per_mol": {"ωB97M-V": 50.4, "PBE0-D3(BJ)": 52.4, "r²SCAN-D4": 45.0, "LC-ωPBE-D3(BJ)": 56.6, "ωB97M-V in C-PCM": 45.1}, "range_over_the_methods_kJ_per_mol": 11.6, "that_range_as_percent_of_ωB97M-V's_barrier": 23, "by_ωB97M-V_it_runs": "from the separate reactants to saddle 2", "its_parts_by_ωB97M-V_kJ_per_mol": {"energy_in_a_vacuum": -131.7, "the_continuum": 104.1, "zero_point_energy": 10.8, "thermal_enthalpy": -8.2, "minus_T_times_entropy": 75.4}, "the_same_rise_by_the_structures'_B3LYP-D4_kJ_per_mol": 63.1}, "rates": [{"celsius": 25, "barrier_by_ωB97M-V_kJ_per_mol": 50.4, "log10_of_the_rate_per_second_with_1_mol_per_L_of_etchant_with_its_parts_together": {"ωB97M-V": 4.0, "PBE0-D3(BJ)": 3.6, "r²SCAN-D4": 4.9, "LC-ωPBE-D3(BJ)": 2.9, "ωB97M-V in C-PCM": 4.9}}, {"celsius": 80, "barrier_by_ωB97M-V_kJ_per_mol": 63.6, "log10_of_the_rate_per_second_with_1_mol_per_L_of_etchant_with_its_parts_together": {"ωB97M-V": 3.5, "PBE0-D3(BJ)": 3.2, "r²SCAN-D4": 4.3, "LC-ωPBE-D3(BJ)": 2.6, "ωB97M-V in C-PCM": 4.2}}], "net_reaction": {"about": "That bond's reaction with the neutral reagent, between separate molecules in the continuum with no explicit water, each at 1 mol/L but for water, which is pure. Against eight measured equilibria, ωB97M-V's net reactions are 28 kJ/mol (109%) too favourable for the four in which HF replaces a borate's OH, and 6 (47%) off on average for the rest. Against the NBS tables (Wagman et al., J. Phys. Chem. Ref. Data 11, Suppl. 2, 1982), ωB97M-V in SMD hydrates a lone HF 14 kJ/mol (43%) too weakly, and a water 4 kJ/mol (16%) too strongly, which by itself makes the side with HF too high.", "smiles": "F + O[Si](O)(O)N[SiH3] >> N[SiH3] + O[Si](O)(O)F", "free_energy_at_25_C_kJ_per_mol": {"ωB97M-V": -71.6, "PBE0-D3(BJ)": -68.0, "r²SCAN-D4": -76.7, "LC-ωPBE-D3(BJ)": -66.6, "CCSD(T)": -71.5, "ωB97M-V in C-PCM": -73.3}, "energy_without_thermal_terms_by_ωB97M-V_kJ_per_mol": -62.4}, "other_saddles_or_held_points": {"about": "These are the structures' own B3LYP-D4 energies, with no thermal terms, above the reactants' complex. None is on the paths above.", "list": [{"between": ["intermediate 2", "an adduct"], "is_a_saddle": true, "energy_kJ_per_mol": 39.7, "changing_bonds_ang": ["O–H 1.26", "N–H 1.24"]}, {"between": ["the reactants' complex", "an adduct"], "is_a_saddle": true, "energy_kJ_per_mol": 74.2, "changing_bonds_ang": ["Si–F 2.31"]}, {"between": ["the reactants' complex", "intermediate 2"], "is_a_saddle": true, "energy_kJ_per_mol": 76.5, "changing_bonds_ang": ["O–H 1.54", "Si–F 2.31", "N–H 1.09"]}]}, "starts_in_the_search": 10075, "series": ["Si–NHSiH₃, with NH₂ or OH on the centre, in which what changes is the number of OH groups on the centre", "Si–NHSiH₃, with OH or F on the centre, in which what changes is the number of F groups on the centre", "Si(OH)–NHSiH₃, with OH or NHSiH₃ on the centre, in which what changes is the number of NHSiH₃ groups on the centre", "Si(OH)₃ bound to N, in which what changes is the group that leaves", "Si(OH)₃ bound to SiH₃ through a bridge, in which what changes is the bridge", "Si(OH)₃–NHSiH₃ with each etchant"], "structures_ang": {"the separate cluster": ["O 0.000 -0.064 -2.437", "Si -0.489 0.270 -0.905", "O 0.130 1.678 -0.326", "O -2.114 0.338 -1.137", "N 0.019 -0.865 0.258", "Si 0.918 -0.615 1.723", "H 0.947 -0.204 -2.588", "H -0.049 2.507 -0.793", "H -2.675 0.465 -0.358", "H -0.240 -1.836 0.075", "H 2.266 -0.049 1.460", "H 1.068 -1.937 2.377", "H 0.219 0.311 2.650"], "the reactants' complex": ["O -0.926 0.328 0.059", "Si -0.882 -1.100 -0.773", "O 0.612 -1.764 -0.628", "O -1.309 -0.808 -2.330", "N -1.958 -2.236 -0.101", "Si -1.630 -3.531 1.003", "F 0.767 2.102 -0.838", "N 1.341 2.672 1.711", "O -0.305 1.578 -3.192", "O -0.174 0.486 2.691", "O 2.543 0.144 -0.769", "H -0.333 1.057 -0.275", "H 1.380 -1.138 -0.676", "H -0.980 0.042 -2.724", "H -2.934 -2.148 -0.386", "H -2.926 -3.994 1.557", "H -0.958 -4.689 0.355", "H -0.753 -3.073 2.109", "H 1.032 3.599 2.022", "H 0.810 1.929 2.223", "H 1.157 2.551 0.680", "H 2.344 2.574 1.901", "H 0.160 1.863 -2.363", "H 0.395 1.469 -3.853", "H -0.546 0.351 1.786", "H -0.939 0.683 3.254", "H 1.957 0.939 -0.855", "H 3.055 0.113 -1.591"], "saddle 1": ["O 2.064 -1.704 -0.690", "Si 1.610 -0.515 0.384", "O 0.467 -0.953 1.490", "O 2.964 -0.532 1.393", "N 1.750 1.150 -0.097", "Si 1.277 1.834 -1.625", "F -0.061 -0.358 -1.010", "N -2.069 0.948 0.202", "O -0.163 2.500 1.658", "O -2.148 -1.857 1.049", "O -1.644 -2.377 -1.599", "H 1.421 -1.840 -1.400", "H -0.429 -1.249 1.225", "H 3.049 -1.314 1.955", "H 2.593 1.582 0.286", "H 1.552 0.976 -2.803", "H 2.111 3.061 -1.777", "H -0.136 2.280 -1.664", "H -1.354 0.477 -0.405", "H -2.544 0.214 0.744", "H -2.747 1.469 -0.361", "H -1.554 1.591 0.841", "H 0.551 2.052 1.145", "H -0.023 2.219 2.575", "H -2.086 -2.216 0.131", "H -2.350 -2.616 1.616", "H -0.979 -1.652 -1.480", "H -1.124 -3.173 -1.784"], "intermediate 1": ["O -1.205 -0.762 -0.702", "Si -0.467 0.812 -0.923", "O -0.931 1.217 0.655", "O 1.070 0.111 -1.136", "N -1.429 1.233 -2.308", "Si -1.339 2.676 -3.245", "F 0.301 2.410 -1.060", "N 1.910 -1.833 0.679", "O -0.519 -0.298 2.907", "O 2.202 -0.256 3.036", "O -0.806 -2.531 1.256", "H -1.141 -1.316 -1.493", "H -0.674 2.121 0.886", "H 1.761 0.769 -1.304", "H -2.139 0.561 -2.593", "H -1.685 3.914 -2.498", "H -0.013 2.899 -3.879", "H -2.335 2.540 -4.346", "H 2.188 -1.325 1.546", "H 2.669 -2.442 0.360", "H 1.061 -2.389 0.887", "H 1.663 -1.130 -0.060", "H -0.683 0.282 2.124", "H -0.682 -1.194 2.542", "H 1.209 -0.243 3.094", "H 2.500 -0.683 3.853", "H -1.452 -3.250 1.202", "H -1.032 -1.893 0.520"], "saddle 2": ["O -0.165 -2.024 -1.002", "Si -0.628 -1.505 0.538", "O 0.233 -1.981 1.900", "O -1.964 -0.483 0.655", "N 0.489 -0.016 0.422", "Si 2.230 -0.211 0.561", "F -1.667 -2.896 0.694", "N -0.334 1.612 2.286", "O -2.191 1.921 -0.767", "O 0.169 1.993 -2.300", "O 0.984 -0.533 -2.958", "H -0.600 -2.839 -1.293", "H -0.062 -2.821 2.280", "H -2.810 -0.950 0.714", "H 0.267 0.521 -0.423", "H 2.712 -1.520 0.062", "H 2.627 -0.058 1.981", "H 2.879 0.866 -0.230", "H 0.086 0.817 1.390", "H 0.418 2.189 2.674", "H -0.770 1.097 3.055", "H -1.040 2.235 1.884", "H -1.362 1.953 -1.292", "H -2.127 1.083 -0.261", "H 0.485 1.098 -2.581", "H 0.935 2.409 -1.877", "H 0.546 -1.118 -2.290", "H 0.661 -0.840 -3.819"], "intermediate 2": ["O -0.463 -0.570 -0.799", "Si 0.304 0.824 -1.239", "O -0.580 2.195 -1.607", "O 1.965 0.952 -1.025", "N 0.155 1.435 0.647", "Si -1.472 1.946 1.231", "F 0.470 0.379 -2.879", "N -0.949 -2.535 -2.555", "O -1.002 -1.830 1.514", "O 1.044 -0.678 2.877", "O 3.256 -0.221 1.204", "H -1.906 -1.603 1.778", "H -0.773 2.305 -2.550", "H 2.478 0.725 -1.815", "H 0.808 2.221 0.756", "H -2.506 1.142 0.555", "H -1.619 3.386 0.950", "H -1.511 1.702 2.691", "H -1.418 -3.327 -2.107", "H -0.090 -2.902 -2.973", "H 0.535 0.702 1.264", "H -1.547 -2.240 -3.331", "H -0.850 -1.355 0.655", "H -0.627 -1.283 -1.513", "H 0.706 -0.074 3.555", "H 0.245 -1.115 2.485", "H 2.842 0.193 0.418", "H 2.505 -0.375 1.815"], "saddle 3": ["O -0.776 -0.784 -1.106", "Si 0.107 0.465 -1.641", "O -0.739 1.866 -1.818", "O 1.616 0.597 -1.070", "N -0.539 1.221 0.951", "Si -0.184 2.894 1.251", "F 0.430 0.080 -3.203", "N -1.654 -2.608 -2.761", "O -0.355 -2.292 1.113", "O 1.363 -1.147 2.886", "O 2.514 0.843 1.441", "H -1.233 -2.443 1.492", "H -0.696 2.274 -2.697", "H 1.855 0.703 -0.111", "H -0.091 0.526 1.547", "H -1.379 3.685 0.866", "H 0.975 3.360 0.453", "H 0.126 3.168 2.681", "H -2.433 -3.135 -2.358", "H -0.925 -3.289 -2.990", "H -1.527 0.988 0.867", "H -1.986 -2.221 -3.648", "H -0.510 -1.704 0.331", "H -1.119 -1.495 -1.794", "H 0.837 -0.795 3.620", "H 0.705 -1.564 2.271", "H 3.471 0.689 1.417", "H 2.147 0.116 2.008"], "the products' complex": ["O 1.919 1.682 1.232", "Si 2.387 0.732 -0.023", "O 1.807 -0.738 -0.003", "O 2.189 1.525 -1.454", "N -0.545 1.013 2.295", "Si -1.769 1.357 1.104", "F 4.014 0.753 0.111", "N -0.050 -1.442 -1.784", "O -0.230 1.287 -2.800", "O 0.315 -1.847 1.830", "O -1.811 -2.499 0.242", "H 1.032 1.476 1.649", "H -0.680 1.455 3.207", "H 1.321 1.457 -1.912", "H -0.338 0.018 2.438", "H -3.073 0.680 1.345", "H -1.991 2.823 1.098", "H -1.262 0.918 -0.216", "H 0.751 -1.196 -1.112", "H 0.244 -2.157 -2.455", "H -0.843 -1.798 -1.216", "H -0.315 -0.580 -2.287", "H -0.938 1.817 -2.398", "H -0.195 1.573 -3.727", "H 0.946 -1.424 1.161", "H 0.802 -2.582 2.229", "H -1.097 -2.290 0.898", "H -2.590 -2.011 0.547"]}, "run_times": ["search by a learned potential (OrbMol-v2) plus a model of solvation (28 atoms): 804 s on 32 vCPUs (AMD EPYC).", "convergence of saddles, with the descents to their ends, by B3LYP-D4 in C-PCM water, in PySCF, 6 runs (28 atoms): 492 to 807 s each on 8 vCPUs (AMD EPYC).", "relaxation of the lowest candidates by B3LYP-D4 in C-PCM water, in PySCF, 4 runs (28 atoms): 331 to 428 s each on 8 vCPUs (AMD EPYC, Intel Xeon).", "vibrations by B3LYP-D4 in C-PCM water, in PySCF, 7 runs (28 atoms): 853 to 1,130 s each on 16 vCPUs (AMD EPYC).", "search by a learned potential (OrbMol-v2) plus a model of solvation, 2 runs (13 to 15 atoms): 157 to 397 s each on 16 vCPUs (AMD EPYC).", "relaxation of the lowest candidates by B3LYP-D4 in C-PCM water, in PySCF, 5 runs (2 to 15 atoms): 12 to 172 s each on 4 vCPUs (AMD EPYC).", "vibrations by B3LYP-D4 in C-PCM water, in PySCF, 5 runs (2 to 15 atoms): 7 to 272 s each on 4 vCPUs (AMD EPYC).", "search by a learned potential (OrbMol-v2) plus a model of solvation, 3 runs (2 to 8 atoms): 11 to 142 s each on 4 vCPUs (AMD EPYC).", "def2-TZVPD single points in PySCF, in four functionals in SMD water, and in ωB97M-V also in C-PCM and a vacuum, 12 runs (2 to 28 atoms): 11 to 1,520 s each on 4 vCPUs (AMD EPYC, Intel Xeon)."]}